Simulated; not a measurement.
{"formula": "Ba4CoRe2O12", "space_group": "R-3m", "property": "band gap and magnetic moments under pressure", "method": {"name": "r²SCAN+U (U = 2.3 eV on Co), from cells of slightly less and more volume with the shape and atoms relaxed, at 0 K", "program": "dft", "known_error": "In our tests of r²SCAN on nine mostly stiff crystals without moments, the gap's dE/d ln V was on average 1.0 eV from the measured one and its dE/dP 7 meV per GPa, though a soft crystal's error per GPa can be many times that, and those tests say nothing of a magnet's slopes."}, "notes": ["The slopes leave out spin–orbit coupling, which can change them.", "The remaining notes are on the crystal's structure and ground state.", "In our tests on oxides, the gap in r²SCAN with a U missed measured ones by 0.5 eV on average, and was about as often too wide as too narrow.", "r²SCAN+U can choose the wrong magnetic order, or give one to a crystal that really has none."], "caution": "The crystal's structure or ground state is in some doubt; see the notes after the results.", "values": {"gap_slope_with_pressure_meV_per_GPa": -25.3, "gap_slope_with_log_volume_eV": 2.72, "least_direct_gap_slope_with_log_volume_eV": 2.36, "log_moment_slope_with_log_volume": -0.06, "hydrostatic_bulk_modulus_GPa": 107}, "structure": {"cell": {"a": 5.715, "c": 27.807}, "sites": [["Ba", "6c", 0, 0, 0.131], ["Ba", "6c", 0, 0, 0.2919], ["Co", "3a", 0, 0, 0], ["Re", "6c", 0, 0, 0.4192], ["O", "18h", 0.1562, 0.8438, 0.4541], ["O", "18h", 0.1567, 0.8433, 0.6229]], "relaxed_in": "r²SCAN+U (U = 2.3 eV on Co)", "starting_structure": "a calculated one from the Materials Project"}, "ground_state": {"method": "r²SCAN+U", "program": "dft", "energy_above_hull_meV_per_atom": 0, "band_gap_eV": 1.8, "band_gap_with_spin_orbit_eV": 1.78, "magnetic_order": "ferromagnetic", "kind_of_order_is_decided_in_this_method": false}, "notes_on_the_results": {"notes": ["With 2% less and more volume (steps of 0.02 in ln V), and the shape and atoms relaxed, in the same magnetic order, the pressure changes by +2.27 and −2.02 GPa, which is a bulk modulus of 107 GPa. Each 1% of volume changes a by 0.28% and c by 0.43%.", "The r²SCAN+U gap changes by −54 meV when squeezed and by +54 meV when stretched, so dE/d ln V is 2.72 eV and dE/dP is −25.3 meV per GPa.", "The least direct gap changes by −47 meV when squeezed and by +47 meV when stretched, so its dE/d ln V is 2.36 eV and its dE/dP is −22.0 meV per GPa.", "The integral of the spin density's size, which is 0.16 μB per atom, changes by +0.13% when squeezed and by −0.12% when stretched, so d ln m/d ln V is −0.06. The net moment doesn't change.", "The remaining notes are on the crystal's structure and ground state.", "The magnetic order is undecided, since the lowest states are too close to rank with confidence.", "The gap depends on the order: in r²SCAN+U and on the same k-points, another state, with opposed spins and no net moment, has a gap that is 0.11 eV wider."]}, "run_times": {"this_property": ["r²SCAN+U relaxation in a fixed cell, 5 runs (19 atoms, 196 k-points, spin-polarised): from 24 s (3 steps) to 40 s (6 steps) on 16 vCPUs (AMD EPYC), summing to 2.7 min.", "r²SCAN+U single point with band energies, 3 runs (19 atoms, 196 k-points, spin-polarised): from 17 s to 28 s (both of those: bands at 28 k-points) on 16 vCPUs (AMD EPYC), summing to 64 s.", "Together these used 61 vCPU-minutes."]}}